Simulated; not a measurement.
{"formula": "GdNpCl6", "space_group": "C2", "property": "Bader charges", "method": {"name": "r²SCAN+rVV10, with Bader's analysis of the density", "program": "our DFT code", "known_error": "In our tests on over 100 crystals, our DFT code's and VASP's mean charges of an element differed by 0.01 e in the median, and by about 0.3 e at most, in perchlorates, where our DFT code's match a calculation with all the electrons."}, "notes": ["A Bader charge is not an oxidation state: in a salt it's usually smaller, and in an alloy it also counts how the atoms share the space.", "Our own script averages the atoms' charges, and gives any maximum of the density on a bond between two like atoms of a non-metal or metalloid to those atoms.", "The values leave out spin–orbit coupling.", "The remaining notes are on the crystal's structure and ground state.", "A partly filled 5f shell has several states in r²SCAN, and a calculation can end in one that is up to 0.1 eV per atom above the lowest, with another gap and another ranking of the magnetic orders.", "The ground state's moments on neptunium are the spins alone, without the orbital moments that spin–orbit coupling brings. The real moments on neptunium, and their order, may be quite different, or they may vanish.", "r²SCAN puts the filled 5f levels of neptunium too high and the empty ones too low, so the real gap may be much wider than r²SCAN's, as it was by 1.5 to 2 eV in our tests of three dioxides.", "With spin–orbit coupling a gap in r²SCAN+rVV10 is usually too narrow, so it needn't be nearer the real one than the gap without.", "r²SCAN+rVV10 can choose the wrong magnetic order, or give one to a crystal that really has none."], "caution": "The crystal's structure or ground state is in some doubt; see the notes after the results.", "structure": {"cell": {"a": 7.082, "b": 12.313, "c": 6.266, "beta": 112.21}, "sites": [["Gd", "2a", 0, 0, 0], ["Np", "2a", 0, 0.6693, 0], ["Cl", "4c", 0.2205, 0.8387, 0.2609], ["Cl", "4c", 0.2369, 0.0095, 0.7542], ["Cl", "4c", 0.2449, 0.6543, 0.7488]], "relaxed_in": "r²SCAN+rVV10", "starting_structure": "a calculated one from the Open Quantum Materials Database"}, "values": {"mean_charges_e": {"Gd": 2.1, "Np": 2.1, "Cl": -0.7}, "mean_basin_volumes_Å3": {"Gd": 16.2, "Np": 21.0, "Cl": 34.3}}, "ground_state": {"method": "r²SCAN+rVV10", "program": "our DFT code", "energy_above_hull_meV_per_atom": 106, "magnetic_order": "antiferromagnetic"}, "notes_on_the_results": {"notes": ["The basins leave out 4% of the cell, where the density is under 0.001 electrons per bohr³.", "The remaining notes are on the crystal's structure and ground state.", "In its magnetic order, a distortion strains the crystal by up to 2.1% and shifts atoms by up to 0.06 Å, which is averaged out in the structure that is given."]}, "run_times": {"this_property": ["Our DFT code, r²SCAN+rVV10 single point with Bader charges (16 atoms, 96 k-points, spin-polarised): 24 min on 16 vCPUs (Intel Xeon)."]}}